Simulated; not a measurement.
{"conductor": "Al (fcc)", "space_group": "Fm-3m (225)", "shape": "a free-standing wire along [100]", "atoms_in_the_bare_cut's_repeat": "Al32", "nominal_diameter_nm_at_r²SCAN's_lattice": 1.27, "series": ["The wires of Al (fcc) along [100]", "Conductors' bare wires of about 1.25 nm in diameter"], "about": "The ballistic conductance counts the channels that are open along the current, with the atoms at rest. It's the most that this perfect periodic structure could pass, with ideal contacts, and isn't a resistivity: a real line conducts far less once it's longer than a mean free path, and roughness can scatter its surface's states most.", "method": "Plane-wave PAW DFT in VASP, in r²SCAN, PBEsol and RPBE, at 450 eV, with the datasets Al, about 11 Å of vacuum and no dipole correction. The structure is r²SCAN's, and in PBEsol and RPBE it's scaled evenly to that method's own bulk volume, without being relaxed again. The self-consistent run, which gives the work function, has a Gaussian smearing of 0.06 eV, and k-points that span 60 Å or more. In its fixed potential we took the bands and their slopes at 48 k-points in r²SCAN, on a mesh that is 3 times as fine near the Fermi level. Our own script then continued each level linearly across its cell of that mesh, found the chemical potential at 300 K, and averaged the number of open channels over the electrons' energies. The bulk's values are calculated likewise, along the same direction. The nominal diameter and cross-section are those of a cylinder that holds the conductor's atoms at the bulk's mean volume for an atom. The excess energy is at 0 K, over as much of the bulk crystal as its atoms make. 1 fΩ m² is 10⁻¹⁵ Ω m², and one quantum is 77.5 µS.", "structure_found_by": "Of the round cuts of about this diameter through the crystal, we took the one that breaks the fewest bonds for its girth, by a count of bonds and not by DFT. It keeps r²SCAN's bulk lattice along its axis, in the shortest repeat. PBEsol relaxed all its atoms, both as cut and from a shaken start with no symmetry. The shaken one ended no lower, to within 9 meV, so r²SCAN then relaxed the other. Longer repeats and other packings weren't searched, so it needn't be the lowest form, and a real wire might reconstruct or break up. r²SCAN's relaxation has 0.1 eV of smearing, and k-points that span 40 Å or more. With those it also tried a start with parallel moments and one with mixed signs. No moment of 0.1 μB stayed that lowers the cell by 3 meV, so the final runs start with no spin.", "tests": "Our sums gave free electrons' exact conductance within 1% in one, two and three dimensions, but they can miscount at a node or a small gap, usually upwards, unless the mesh there is very fine. Several metals' bulk conductances are within about 1% of those that a second code, our DFT code, gave by another method, and CoSi's and CuAl2's within 3%. A finer mesh moved most tested bulks' by at most about 1%. In six wires, of Cu, Ru, Mo, NiAl, CoSi and NbAs, a cutoff of 600 eV, 5 Å more vacuum or denser k-points in the self-consistent run moved r²SCAN's conductance by at most 1.3%, its excess energy by 0.2% and its work function by 0.09 eV (2%). Two other settings matter more. ", "lab_check": "The conductance hasn't been checked against measurements. The work functions missed our check, on 24 clean faces of ten elements, in films of 1.5 nm or more, against Derry, Kern and Worth's recommended values (as arXiv:1902.07811 quotes them). On average r²SCAN's were 0.28 eV (5.9%) off, PBEsol's 0.20 eV (4.2%) and RPBE's 0.41 eV (8.7%), mostly too low, where our mark was 5%. Their changes between faces were 38 to 43% off, against a mark of 35%, though about 89% had the right sign.", "results": {"r²SCAN": {"ballistic_conductance_along": {"[100]": {"in_quanta_of_2e2_over_h": 20.6, "per_area_of_the_cross_section_per_fOhm_m2": 1.26, "the_bulk's_per_fOhm_m2": 1.48, "over_the_bulk's": 0.851, "quanta_with_the_chemical_potential_shifted_by_eV": {"-0.2": 19.2, "-0.1": 21.3, "+0.1": 23.6, "+0.2": 17.9}, "conductivity_over_the_bulk's_if_all_states_had_one_lifetime": 0.61}}, "density_of_states_at_the_chemical_potential_per_eV_and_atom_of_the_conductor": 0.594, "the_bulk's_density_of_states": 0.375, "work_function_eV": 4.29, "excess_energy_eV_per_atom": 0.377, "excess_energy_per_nominal_surface_J_m2": 1.21}, "PBEsol": {"lengths_scaled_by": 1.0072, "ballistic_conductance_along": {"[100]": {"in_quanta_of_2e2_over_h": 21.7, "per_area_of_the_cross_section_per_fOhm_m2": 1.3, "the_bulk's_per_fOhm_m2": 1.55, "over_the_bulk's": 0.843, "quanta_with_the_chemical_potential_shifted_by_eV": {"-0.2": 18.1, "-0.1": 20.9, "+0.1": 23.2, "+0.2": 17.8}, "conductivity_over_the_bulk's_if_all_states_had_one_lifetime": 0.583}}, "density_of_states_at_the_chemical_potential_per_eV_and_atom_of_the_conductor": 0.646, "the_bulk's_density_of_states": 0.405, "work_function_eV": 4.25, "excess_energy_eV_per_atom": 0.389, "excess_energy_per_nominal_surface_J_m2": 1.23}, "RPBE": {"lengths_scaled_by": 1.0187, "ballistic_conductance_along": {"[100]": {"in_quanta_of_2e2_over_h": 22.4, "per_area_of_the_cross_section_per_fOhm_m2": 1.31, "the_bulk's_per_fOhm_m2": 1.53, "over_the_bulk's": 0.859, "quanta_with_the_chemical_potential_shifted_by_eV": {"-0.2": 17.7, "-0.1": 20.0, "+0.1": 23.0, "+0.2": 17.9}, "conductivity_over_the_bulk's_if_all_states_had_one_lifetime": 0.599}}, "density_of_states_at_the_chemical_potential_per_eV_and_atom_of_the_conductor": 0.624, "the_bulk's_density_of_states": 0.411, "work_function_eV": 4.16, "excess_energy_eV_per_atom": 0.314, "excess_energy_per_nominal_surface_J_m2": 0.97}}, "agreement_on_the_conductance_per_area": {"[100]": {"range_across_methods_as_percent_of_their_mean": 4, "it_is": "below the bulk's in every method"}}, "inside_the_wire": {"about": "In r²SCAN. The shares of the conductance along [100] weigh each state by its projections on the atoms' spheres, which favour d orbitals.", "a_bond_joins_atoms_of_the_ideal_cut_within_A": 3.38, "percent_of_the_bulk's_bonds_lost": 22, "mean_change_in_a_bond's_length_percent": -0.6, "widest_distance_across_between_nuclei_A": 11.4, "percent_of_atoms_that_lost_a_bond": 62, "percent_of_the_conductance_on_those": 68}, "structure_in_r²SCAN": {"repeat_A": [[3.9884, 0.0, 0.0]], "currents'_directions": {"[100]": [1.0, 0.0, 0.0]}, "atoms_A": [["Al", 0.0, 4.243, 9.786], ["Al", 1.994, 5.65, 11.193], ["Al", 1.994, 5.65, 8.38], ["Al", 0.0, 7.057, 9.786], ["Al", 1.994, 2.859, 11.202], ["Al", 1.994, 2.859, 8.37], ["Al", 0.0, 4.233, 12.576], ["Al", 0.0, 4.233, 6.996], ["Al", 0.0, 7.067, 12.576], ["Al", 0.0, 7.067, 6.996], ["Al", 1.994, 8.441, 11.203], ["Al", 0.0, 1.474, 9.786], ["Al", 1.994, 8.441, 8.37], ["Al", 1.994, 5.65, 13.961], ["Al", 1.994, 5.65, 5.611], ["Al", 0.0, 1.364, 12.602], ["Al", 0.0, 1.364, 6.97], ["Al", 1.994, 2.833, 14.072], ["Al", 0.0, 9.826, 9.786], ["Al", 1.994, 2.833, 5.5], ["Al", 1.994, 0.137, 11.157], ["Al", 1.994, 0.137, 8.415], ["Al", 1.994, 8.467, 14.072], ["Al", 1.994, 8.467, 5.5], ["Al", 0.0, 9.936, 12.602], ["Al", 0.0, 4.279, 15.298], ["Al", 0.0, 9.936, 6.97], ["Al", 0.0, 4.279, 4.274], ["Al", 0.0, 7.021, 15.298], ["Al", 0.0, 7.021, 4.274], ["Al", 1.994, 11.163, 11.157], ["Al", 1.994, 11.163, 8.415]]}, "run_times": ["r²SCAN relaxation of a bulk crystal, in VASP, 2 runs (1 atoms): 12 to 28 s each on 16 vCPUs (AMD EPYC).", "r²SCAN bands of a bulk crystal, in VASP (1 atoms): 173 s on 16 vCPUs (AMD EPYC).", "PBEsol relaxation of a bulk crystal, in VASP, 2 runs (1 atoms): 6 to 7 s each on 16 vCPUs (AMD EPYC).", "PBEsol bands of a bulk crystal, in VASP (1 atoms): 65 s on 16 vCPUs (AMD EPYC).", "RPBE relaxation of a bulk crystal, in VASP, 2 runs (1 atoms): 6 to 8 s each on 16 vCPUs (AMD EPYC).", "RPBE bands of a bulk crystal, in VASP (1 atoms): 56 s on 16 vCPUs (AMD EPYC).", "PBEsol relaxation of a wire, in VASP, 2 runs (32 atoms): 102 to 145 s each on 32 vCPUs (AMD EPYC, Intel Xeon).", "r²SCAN relaxation of a wire, in VASP (32 atoms): 484 s on 32 vCPUs (Intel Xeon).", "r²SCAN single point of a wire, in VASP, 2 runs (32 atoms): 387 to 562 s each on 32 vCPUs (AMD EPYC, Intel Xeon).", "r²SCAN bands of a wire, in VASP (32 atoms): 1,431 s on 32 vCPUs (AMD EPYC).", "r²SCAN single point of a bulk crystal, in VASP (1 atoms): 42 s on 16 vCPUs (AMD EPYC).", "PBEsol bands of a wire, in VASP (32 atoms): 644 s on 32 vCPUs (AMD EPYC).", "PBEsol single point of a bulk crystal, in VASP (1 atoms): 12 s on 16 vCPUs (AMD EPYC).", "RPBE bands of a wire, in VASP (32 atoms): 612 s on 32 vCPUs (AMD EPYC).", "RPBE single point of a bulk crystal, in VASP (1 atoms): 36 s on 16 vCPUs (Intel Xeon)."]}